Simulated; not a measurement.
{"material": "amorphous Ge₂₇Se₅₆Te₁₇", "family": "infrared chalcogenide glasses", "design": {"base": "Se", "second": "Ge", "second_percent": 27, "third": "Te", "third_percent": 17, "fourth": null, "fourth_percent": 0}, "nominal_atomic_percent": {"Ge": 27.0, "Se": 56.0, "Te": 17.0}, "method": "One cell of this glass, which learned potentials quenched from the melt and DFT then relaxed. One cell's values scatter about the glass's. The melts were cooled under a load, which was chosen to bring six trial glasses near their measured densities. So fast a quench leaves more disorder than a real glass has, and the composition may really crystallise or unmix. VASP then calculated the cells in r²SCAN+rVV10 at one k-point, without spin. A cell counts as relaxed if no force is over 0.15 eV/Å. A learned potential proposes how the ions follow a strain or a field, and directions in which it slides are pinned. That can leave one cell's modulus a fifth too high. The moduli are Voigt's averages, an upper bound. Neighbours are counted within 0.4 Å of the sum of their covalent radii but not across four-membered rings, and their means are over the atoms. The mean bond length averages each kind of bond's median. The formation energy is from the elements' crystals and molecules, whose runs had their own cutoff and k-meshes, with no correction. The electrons' responses are plain r²SCAN's. The spectrum is of independent electrons on a finer mesh, with the empty bands raised by HSE06's shift. Tauc's line is fitted where α is 100,000 to 400,000 per cm. The index is at 1550 nm, from that spectrum alone. The index leaves out the defects' absorption, below the Tauc gap or under 0.25 eV in r²SCAN. A nearly gapless cell's index can be a fifth from the others'.", "check_against_measurements": {"summary": "Against measurements on chalcogenide films and glasses, this method's mean error, and its root-mean-square error in a change, were: density 3% low and 4% (32 cases, and 1 with no value); Young's modulus 14% low and 20% (32 cases); index 7% high and 11% (18 cases); dielectric constant κ 4% high and 24% (8 cases, and 2 with no value); Tauc gap 22% low and 29% (27 cases). Over amorphous materials of all sorts, they were 1% high and 2% for 50 bond lengths, and 1% high and 13% for 53 coordination numbers. Between like materials the Tauc gap did no better than predicting no change. There were too few cases to judge dielectric constant κ. No formation energy or thermal conductivity was compared.", "properties": {"density": {"bar": "met", "least_change_taken_as_resolved": "10%"}, "Young's modulus": {"bar": "missed, with an error in a change of 20%, against a bar of 13% and 44% for predicting no change", "least_change_taken_as_resolved": "22%"}, "refractive index": {"bar": "missed, with an error in a change of 11%, against a bar of 3.5% and 22% for predicting no change", "least_change_taken_as_resolved": "13%"}, "mean bond length": {"bar": "missed, with an error in a change of 2.7% among films, against a bar of 2% and 22% for predicting no change", "least_change_taken_as_resolved": "4%"}, "mean coordination number": {"bar": "missed, with an error in a change of 13% (15% among films), against a bar of 10% and 69% for predicting no change", "least_change_taken_as_resolved": "17%"}}, "failed": {"Tauc gap, between like materials": "an error in a change of 29%, against a bar of 9% and 24% for predicting no change"}}, "atoms_in_the_cell": {"Ge": 27, "Se": 56, "Te": 17}, "density_g_per_cm3": 4.425, "youngs_modulus_gpa": 13.515, "mean_coordination": 2.56, "mean_bond_length_angstrom": 2.442, "formation_energy_ev_per_atom": -0.127, "bulk_modulus_gpa": 10.241, "shear_modulus_gpa": 5.279, "failures": [], "structure_from_the_learned_potential": {"cubic_cell_side_angstrom": 14.665, "positions_angstrom": {"Ge": [[10.596, 10.353, 1.028], [11.66, 0.622, 4.415], [6.7, 6.424, 5.853], [7.905, 0.011, 13.589], [4.152, 10.591, 8.247], [13.493, 13.831, 12.149], [0.481, 4.512, 9.21], [3.396, 13.212, 1.145], [7.868, 8.496, 13.688], [2.566, 2.065, 1.306], [0.003, 1.022, 9.354], [4.773, 12.91, 6.25], [9.866, 13.366, 6.913], [10.145, 7.85, 11.781], [10.675, 14.195, 1.79], [3.216, 4.434, 14.109], [13.096, 9.457, 6.831], [8.716, 1.806, 8.572], [10.045, 2.978, 0.162], [10.052, 13.73, 10.426], [11.242, 10.75, 4.904], [4.426, 10.413, 13.677], [12.489, 6.894, 9.043], [0.338, 1.694, 4.214], [14.473, 6.333, 6.014], [6.383, 2.719, 14.113], [2.333, 0.991, 6.56]], "Se": [[5.93, 12.741, 4.181], [0.148, 5.216, 3.925], [13.857, 2.829, 8.083], [14.339, 13.353, 14.321], [12.586, 13.552, 3.063], [10.181, 7.117, 9.517], [8.854, 9.872, 12.026], [5.483, 4.756, 13.384], [3.056, 4.347, 1.821], [13.64, 8.989, 9.057], [10.871, 8.87, 6.281], [9.486, 0.73, 3.461], [0.709, 14.335, 5.444], [7.068, 8.201, 7.364], [11.219, 13.179, 12.394], [14.621, 8.561, 5.241], [10.278, 11.99, 8.782], [1.507, 5.973, 7.596], [10.656, 1.273, 9.848], [7.961, 0.108, 7.052], [5.5, 8.287, 13.94], [8.531, 6.393, 12.779], [5.98, 12.102, 8.132], [13.669, 13.585, 8.806], [9.657, 3.766, 7.62], [2.021, 3.0, 5.274], [13.125, 11.674, 6.038], [4.148, 0.55, 2.254], [2.452, 2.249, 13.608], [8.867, 6.156, 4.899], [8.643, 4.045, 1.791], [0.421, 1.312, 1.885], [5.452, 6.731, 3.836], [6.861, 2.502, 1.785], [13.576, 5.599, 10.666], [9.335, 12.114, 4.947], [12.826, 2.668, 4.387], [5.503, 0.711, 13.357], [11.452, 4.734, 14.033], [9.335, 12.388, 0.995], [2.869, 11.474, 6.433], [2.834, 10.691, 10.234], [11.574, 1.168, 0.315], [8.922, 8.682, 1.172], [12.113, 10.015, 2.808], [5.374, 11.935, 0.636], [13.353, 4.463, 0.686], [11.667, 0.238, 6.722], [2.353, 0.883, 8.919], [5.591, 4.636, 6.916], [12.37, 5.757, 6.931], [0.046, 12.494, 10.625], [12.216, 10.325, 13.911], [4.619, 0.603, 6.153], [8.548, 2.545, 12.983], [14.09, 1.41, 11.635]], "Te": [[1.834, 10.053, 13.916], [6.524, 2.27, 9.946], [4.83, 11.718, 11.477], [12.435, 7.965, 13.117], [9.183, 3.649, 5.097], [1.944, 6.158, 12.71], [6.241, 10.259, 4.179], [7.586, 13.777, 11.099], [2.565, 4.11, 10.615], [2.124, 13.435, 13.483], [3.214, 7.699, 4.662], [6.466, 4.926, 9.319], [1.591, 7.726, 0.624], [3.899, 9.597, 2.678], [4.86, 8.15, 8.622], [2.222, 11.792, 3.037], [13.048, 6.349, 2.43]]}}, "structure_relaxed_by_dft": {"cubic_cell_side_angstrom": 14.75, "positions_angstrom": {"Ge": [[10.53, 10.515, 0.959], [11.762, 0.605, 4.48], [6.682, 6.451, 5.868], [8.027, 0.043, 13.609], [4.247, 10.661, 8.292], [13.577, 13.955, 12.289], [0.492, 4.504, 9.328], [3.397, 13.245, 1.122], [7.827, 8.64, 13.584], [2.598, 2.026, 1.317], [0.045, 0.98, 9.418], [4.84, 12.964, 6.249], [9.996, 13.402, 6.991], [10.152, 7.911, 11.735], [10.711, 14.361, 1.829], [3.269, 4.404, 14.231], [13.202, 9.459, 6.797], [8.835, 1.8, 8.601], [10.064, 3.088, 0.252], [10.154, 13.814, 10.5], [11.284, 10.765, 4.892], [4.346, 10.484, 13.736], [12.618, 6.927, 9.083], [0.354, 1.67, 4.268], [14.618, 6.278, 6.09], [6.428, 2.679, 14.188], [2.368, 0.933, 6.612]], "Se": [[6.005, 12.783, 4.182], [0.224, 5.147, 4.027], [13.958, 2.811, 8.179], [14.414, 13.486, 14.463], [12.614, 13.615, 3.063], [10.293, 7.201, 9.472], [8.859, 9.946, 11.887], [5.508, 4.71, 13.448], [3.183, 4.273, 1.87], [13.77, 9.027, 9.036], [10.991, 8.825, 6.228], [9.549, 0.711, 3.591], [0.738, 14.379, 5.469], [7.133, 8.175, 7.441], [11.263, 13.45, 12.556], [14.731, 8.501, 5.244], [10.412, 12.044, 8.889], [1.536, 5.953, 7.718], [10.78, 1.244, 9.879], [8.081, 0.048, 7.136], [5.464, 8.367, 13.726], [8.525, 6.488, 12.782], [6.068, 12.165, 8.133], [13.774, 13.622, 8.888], [9.938, 3.644, 7.59], [2.035, 2.958, 5.351], [13.213, 11.674, 5.97], [4.166, 0.482, 2.241], [2.47, 2.241, 13.701], [8.858, 6.161, 4.938], [8.565, 3.994, 1.874], [0.431, 1.35, 1.924], [5.453, 6.858, 3.849], [6.852, 2.381, 1.779], [13.68, 5.668, 10.752], [9.383, 12.136, 5.056], [12.922, 2.662, 4.433], [5.57, 0.659, 13.402], [11.287, 5.076, 14.429], [9.324, 12.588, 1.02], [2.956, 11.511, 6.441], [2.86, 10.878, 10.234], [11.644, 1.323, 0.443], [8.692, 8.999, 1.037], [12.031, 10.044, 2.729], [5.372, 11.95, 0.633], [13.399, 4.806, 0.643], [11.81, 0.173, 6.777], [2.395, 0.806, 8.975], [5.51, 4.674, 6.857], [12.485, 5.769, 6.99], [14.697, 12.532, 10.77], [12.055, 10.453, 13.845], [4.656, 0.576, 6.181], [8.627, 2.637, 13.102], [14.269, 1.405, 11.704]], "Te": [[1.757, 10.097, 14.129], [6.624, 2.299, 9.936], [4.686, 11.971, 11.616], [12.359, 8.057, 13.203], [9.259, 3.671, 5.124], [1.989, 6.17, 12.894], [6.326, 10.303, 4.194], [7.678, 13.88, 11.128], [2.579, 4.099, 10.72], [2.118, 13.406, 13.53], [3.216, 7.817, 4.696], [6.521, 4.917, 9.222], [1.74, 7.721, 0.703], [3.897, 9.673, 2.707], [5.006, 8.264, 8.815], [2.252, 11.888, 3.1], [13.211, 6.448, 2.627]]}}, "run_times": ["melt and quench on a learned NEP in LAMMPS, and an anneal on PET-MAD-S 1.6, 6 runs (100 atoms): 883 to 1,049 s each on 4 vCPUs (AMD EPYC).", "r²SCAN+rVV10 relaxation in VASP, 6 runs (100 atoms): 536 to 1,686 s each on 16 vCPUs (AMD EPYC, Intel Xeon).", "r²SCAN response to a field in VASP, 4 runs (100 atoms): 1,197 to 3,983 s each on 16 vCPUs (AMD EPYC, Intel Xeon).", "r²SCAN+rVV10 force constants in VASP, 4 runs (100 atoms): 539 to 850 s each on 16 vCPUs (AMD EPYC, Intel Xeon).", "r²SCAN+rVV10 elastic constants in VASP, 6 runs (100 atoms): 771 to 2,058 s each on 16 vCPUs (AMD EPYC, Intel Xeon).", "HSE06 levels in VASP, 4 runs (100 atoms): 149 to 234 s each on 16 vCPUs (AMD EPYC, Intel Xeon).", "r²SCAN optical spectrum in VASP, 4 runs (100 atoms): 594 to 988 s each on 16 vCPUs (AMD EPYC, Intel Xeon)."]}